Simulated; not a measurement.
{"formula": "Cd2TeSe", "space_group": "P3m1", "property": "vacancy", "of": {"defect": "Te vacancy", "charge": 0}, "method": {"name": "r²SCAN+rVV10 supercell, relaxed in a fixed cell", "program": "dft", "known_error": "In 25 pure metals the vacancy's energy was 0.3 eV from the measured one on average and up to 1.1 eV off, and five vacancies other than O's in compounds with a gap were 0.2 to 1.1 eV too low; no alloy or metallic compound was checked, and of magnetic compounds only two oxides, whose O vacancies were 0.3 and 0.9 eV too high."}, "notes": ["It is in a supercell of 72 atoms that repeats every 13.4 Å.", "In the compound the chemical potential of Te is at most its element's, and wherever it is lower, the vacancy costs less by as much.", "Only the neutral defect was calculated, though in a crystal with a gap a charged one may cost less.", "The values leave out spin–orbit coupling.", "The remaining notes are on the crystal's structure and ground state.", "Without spin–orbit coupling, a narrow gap in r²SCAN+rVV10 of a compound of Sb, Te, Hg or Tl can be too wide as well as too narrow.", "With spin–orbit coupling a gap in r²SCAN+rVV10 is usually too narrow, so it needn't be nearer the real one than the gap without."], "caution": "Some of these results are doubtful; see the notes after them.", "structure": {"cell": {"a": 4.459, "c": 7.303}, "sites": [["Cd", "1a", 0, 0, 0], ["Cd", "1b", "1/3", "2/3", 0.4678], ["Te", "1a", 0, 0, 0.613], ["Se", "1b", "1/3", "2/3", 0.1059]], "relaxed_in": "r²SCAN+rVV10", "starting_structure": "a calculated one from the Materials Project"}, "values": {"formation_energy_with_its_atom_put_in_its_element_eV": 2.32, "element_as": "trigonal Te (space group P3_121)", "change_of_net_moment_muB": 0.0}, "ground_state": {"method": "r²SCAN+rVV10", "program": "dft", "energy_above_hull_meV_per_atom": 21, "magnetic_order": "none"}, "notes_on_the_results": {"notes": ["With no atom moved, it would take 3.05 eV in a run without spin, and perhaps far less with spin. In the unrelaxed cell, electrons or holes crowd the bands, for which our own rough estimate has taken 0.63 eV off. Without such corrections, relaxing gains 1.36 eV.", "Relaxing moves the nearest atoms: 4 Cd by between 0.74 Å inwards and 0.65 Å outwards. The distances that shorten by 0.4 Å or more, to under 3.6 Å, are 3 Cd–Cd from 4.46 to 3.08 Å.", "The crystal's gap in r²SCAN+rVV10 is 0.64 eV, and the vacancy leaves no level deep in it, and no free electrons or holes. Its filled levels lie in the valence band or near it, so any electrons that it frees lie that low, which doesn't rule out a deep donor.", "A learned potential (PET-OMat) gave DFT its first guess, and found no other low minimum by pushing the atoms around this vacancy. From the undistorted crystal, DFT reached the same energy.", "The remaining notes are on the crystal's structure and ground state.", "Another structure of this formula, one from the Materials Project in space group P-4m2, lies 6 meV per atom below the crystal."]}, "run_times": {"this_property": ["The learned potential PET-OMat, relaxations of a supercell with a vacancy (71 atoms, 1 defect position): 60 s on 16 vCPUs (AMD EPYC).", "r²SCAN+rVV10 relaxation in a fixed cell, 3 runs (9 k-points): from 1.8 min (71 atoms, 5 steps) to 3.0 min (71 atoms, 11 steps) on 16 vCPUs (Intel Xeon), summing to 6.8 min.", "r²SCAN+rVV10 single point, 6 runs (71 atoms): from 78 s to 2.3 min (both of those: 9 k-points, spin-polarised) on 16 vCPUs (Intel Xeon), summing to 11 min.", "r²SCAN+rVV10 single point, 2 runs (4 atoms): 14 s (162 k-points) and 46 s (324 k-points) on 4 vCPUs (Intel Xeon).", "Together these used 5.1 vCPU-hours.", "Its runs, timed or not, include those on the perfect crystal, but not any shared ones behind its element's energy."]}}